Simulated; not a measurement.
{"formula": "Mg2CdTe3", "space_group": "Cc", "property": "point defect", "of": {"defect": "V on Mg's site", "site": ["Mg", "4a", 0, 0.0831, 0]}, "method": {"name": "HSE06 supercell at one k-point, with the atoms held where r²SCAN+rVV10 left them after a search in PBEsol, and corrected for its size", "program": "VASP 6.6.1, with our DFT code for the band gap and the permittivities, and pydefect 0.10.1 for the correction", "known_error": "Twelve levels of V to Ni in five semiconductors, none an oxide or halide, lay 0.2 eV too near the valence band on average and up to 0.75."}, "notes": ["Charges from +3 to −3 were calculated, in a supercell of 48 atoms whose images lie 12.1 Å apart. There, at one mean-value k-point, away from Γ, VASP relaxed 35 defect structures with PBEsol, and then, with r²SCAN+rVV10, the best at each charge that the defect held. A relaxation stops, often at its first step in the second functional, once it is predicted to gain under 4 meV more in the first or 8 meV in the second, and that gain is counted. One that runs out of steps may have up to 50 meV left. The size correction (after Kumagai and Oba) uses a static permittivity of 8.1 to 8.2 by axis. Of two sites it is on the one that is lowest at a charge of +3, by 0.03 eV in PBEsol. Its other charges were started only there, and on another site its levels may differ.", "Where V has a partly filled d or f shell, its levels are less sure, since its structures and spins are r²SCAN's, and a hybrid too can misplace such a shell.", "Only the nearest neighbours are listed, so longer bonds may be left out.", "The remaining notes are on the crystal's structure and ground state.", "The gap in r²SCAN+rVV10 is typically 20 to 30% too narrow, by our tests.", "With spin–orbit coupling a gap in r²SCAN+rVV10 is usually too narrow, so it needn't be nearer the real one than the gap without."], "caution": "Some of these results are doubtful; see the notes after them.", "values": {"host_band_gap_eV": 2.71, "stable_charges": [1, 0], "transition_levels": [{"charges": "+1/0", "above_valence_band_eV": 0.9, "below_conduction_band_eV": 1.81}]}, "structure": {"cell": {"a": 7.914, "b": 13.713, "c": 7.921, "beta": 109.45}, "sites": [["Mg", "4a", 0, 0.0831, 0], ["Mg", "4a", 0.0017, 0.2495, 0.5001], ["Cd", "4a", 0.0016, 0.4161, 1.0007], ["Te", "4a", 0.3733, 0.0853, 0.122], ["Te", "4a", 0.3748, 0.2524, 0.6272], ["Te", "4a", 0.3806, 0.4166, 0.1272]], "relaxed_in": "r²SCAN+rVV10", "starting_structure": "a calculated one from the Alexandria database"}, "ground_state": {"method": "r²SCAN+rVV10", "program": "our DFT code", "energy_above_hull_meV_per_atom": 2, "magnetic_order": "none"}, "notes_on_the_results": {"notes": ["VASP then ran HSE06 on four of the defect's structures and on the perfect cell, with the atoms held. Those are the states that were stable in r²SCAN or might become so, and the hybrid hasn't tested any other charge. The valence-band top is the perfect cell's highest level, moved by r²SCAN's step from its k-point to the true top, and the gap of 2.7 eV is HSE06's by our DFT code. These values leave out spin–orbit coupling, which narrows the ground state's gap by 0.26 eV.", "As the Fermi level rises through the gap, the defect's charge goes from +1 to 0. (+1/0) lies 0.90 eV above the valence-band top and 1.81 eV below the conduction-band bottom. No negative state was found to be stable in the gap (though the crossing (0/−1) lies only 0.09 eV inside the conduction band).", "Counting from the valence-band top, the study from r²SCAN+rVV10's energies, in the same gap, has (+1/0) at 1.15 eV.", "At a charge of +1, with two unpaired electrons and 90% of the atoms' spin on one V, it has 4 Te at 2.68 Å, where Mg had 4 Te at 2.78 Å. At a charge of 0, with three unpaired electrons and 95% of the atoms' spin on one V, it has 4 Te at 2.75 Å, where Mg had 4 Te at 2.78 Å.", "HSE06 often makes so wide a gap too narrow, by a few tenths of an eV or, in the widest, by over 2 eV, so levels may lie further from one edge or both than is given, and one just inside the true gap may be missed."]}, "run_times": {"this_property": ["Our DFT code, r²SCAN single point, 2 runs (12 atoms): 36 s (3×3×3 k-mesh) and 56 s (96 k-points) on 4 vCPUs (Intel Xeon Platinum 8488C).", "Our DFT code, r²SCAN single point with band energies, 3 runs (12 atoms): from 12 s (3×3×3 k-mesh, bands at 5 k-points) to 37 s (3×3×3 k-mesh, bands at 80 k-points) on 4 vCPUs (AMD EPYC), summing to 81 s.", "Our DFT code, HSE06 single point with band energies (12 atoms, 3×3×3 k-mesh, bands at 1 k-point): 86 s on 16 vCPUs (AMD EPYC).", "Our DFT code, r²SCAN DFPT Γ-point phonons, permittivity and Born charges with their ground state (12 atoms, 36 k-points, further k-points of its own for the field's response): 77 s on 16 vCPUs (AMD EPYC).", "pydefect, finite-size charge corrections, 40 runs: 1 to 3 s each on 4 vCPUs, summing to 97 s.", "Its runs, timed or not, include those on the perfect crystal, and the semilocal search for the defect's structures."]}}